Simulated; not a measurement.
{"formula": "BaZnCl4", "space_group": "Pbcn", "property": "Seebeck coefficient against doping and temperature", "of": {"carriers": "holes"}, "method": {"name": "Boltzmann equation at a constant relaxation time, on HSE06's bands with spin–orbit coupling, as our own script fitted them to its levels and r²SCAN's", "program": "The DFT code and BoltzTraP2 26.3.1", "known_error": "In our only tests with gaps over 1 eV in r²SCAN, on three oxides and TiCoSb, whose gaps reach 2.2 eV, it fell short of all 14 measured coefficients, typically by a third. Our checks add no k-points between the lines that a note describes, so a value can occasionally be off by several times what they show, above all where many bands cross near an edge, as in a supercell."}, "notes": ["Each mass is that of one parabolic band with as many holes and the same conductivity or Seebeck coefficient.", "The values without an axis are for grains of all orientations side by side.", "While one sign of carrier conducts, the coefficient depends on how the relaxation time changes with energy, and not on its length. The second set of values has scattering in proportion to the density of states, which in doped crystals missed measurements by more, nearly always falling short, and sometimes had the wrong sign.", "Doping only moves the Fermi level in the static crystal's bands, which is crude at 10²¹ per cm³. Phonon drag and polarons are left out, and whether the crystal can be so doped or so heated isn't calculated.", "The remaining notes are on the crystal's structure and ground state.", "The gap of a halide in r²SCAN+rVV10 is typically 25 to 35% too narrow, by our tests."], "caution": "Some of these results are doubtful; see the notes after them.", "structure": {"cell": {"a": 6.487, "b": 15.28, "c": 6.755}, "sites": [["Ba", "4c", 0, 0.1291, 0.25], ["Zn", "4c", 0, 0.3897, 0.25], ["Cl", "8d", 0.1425, 0.299, 0.0189], ["Cl", "8d", 0.2458, 0.037, 0.9071]], "relaxed_in": "r²SCAN+rVV10", "starting_structure": "a measured one from the Crystallography Open Database"}, "values": {"net_doping_per_cm3": [1e+18, 1e+19, 1e+20, 1e+21], "seebeck_coefficient_microvolt_per_K": {"300 K": [598, 402, 217, 89], "600 K": [732, 534, 340, 170], "900 K": [798, 600, 402, 214]}, "seebeck_coefficient_with_scattering_by_density_of_states_microvolt_per_K": {"300 K": [520, 323, 138, 12], "600 K": [637, 439, 244, 73], "900 K": [709, 511, 314, 129]}, "seebeck_coefficient_by_axis_microvolt_per_K": {"a": {"300 K": [593, 396, 212, 96], "600 K": [736, 538, 344, 177], "900 K": [800, 602, 405, 217]}, "b": {"300 K": [553, 355, 169, 57], "600 K": [695, 497, 305, 156], "900 K": [804, 606, 410, 239]}, "c": {"300 K": [627, 430, 241, 81], "600 K": [733, 535, 339, 158], "900 K": [791, 593, 395, 205]}}, "conductivity_over_relaxation_time_1e18_per_ohm_m_s": {"300 K": [0.01, 0.1, 0.94, 6.0], "600 K": [0.0059, 0.059, 0.57, 4.5], "900 K": [0.004, 0.04, 0.39, 3.5]}, "conductivity_over_relaxation_time_by_axis_1e18_per_ohm_m_s": {"a": {"300 K": [0.02, 0.2, 1.8, 11], "600 K": [0.011, 0.11, 1.1, 8.7], "900 K": [0.0077, 0.077, 0.76, 6.7]}, "b": {"300 K": [0.0029, 0.029, 0.23, 0.93], "600 K": [0.0011, 0.011, 0.11, 0.69], "900 K": [0.00071, 0.0071, 0.069, 0.59]}, "c": {"300 K": [0.0085, 0.085, 0.83, 6.3], "600 K": [0.0054, 0.054, 0.53, 4.3], "900 K": [0.0036, 0.036, 0.36, 3.1]}}, "fermi_level_below_the_valence_band_top_eV": {"300 K": [-0.12, -0.06, 0.01, 0.1], "600 K": [-0.32, -0.2, -0.08, 0.06], "900 K": [-0.55, -0.37, -0.19, 0.0]}, "conductivity_mass_in_electron_masses": {"300 K": [2.7, 2.7, 3.0, 4.7], "600 K": [4.8, 4.8, 5.0, 6.2], "900 K": [7.0, 7.1, 7.2, 8.1]}, "seebeck_mass_in_electron_masses": {"300 K": [2.3, 2.3, 2.4, 3.1], "600 K": [3.2, 3.2, 3.2, 3.7], "900 K": [3.5, 3.5, 3.5, 3.6]}, "highest_power_factor_over_relaxation_time_1e10_W_per_m_K2_s": {"300 K": 5.2, "600 K": 13, "900 K": 16}, "doping_at_that_power_factor_per_cm3": {"300 K": 4e+20, "600 K": 1e+21, "900 K": 1e+21}, "seebeck_coefficient_at_that_power_factor_microvolt_per_K": {"300 K": 135, "600 K": 170, "900 K": 214}, "gap_of_these_bands_eV": 6.23}, "ground_state": {"method": "r²SCAN+rVV10", "program": "dft", "energy_above_hull_meV_per_atom": 0, "magnetic_order": "none"}, "notes_on_the_results": {"notes": ["The bands are r²SCAN's, corrected by a fit to HSE06's own levels at 35 k-points. Near the edges the fit misses a point that is left out of it by about 2 meV, on average.", "The bands have a gap of 6.23 eV, against a gap of 5.43 eV in r²SCAN with spin–orbit coupling.", "The sums count the calculated bands' states within 1.2 eV of the band edges, with BoltzTraP2's limit on the Fermi function's argument (fd._FD_XMAX) set to 60. For the second set, our script finds the mean squared velocity at each energy in bins of 0.005 meV, on up to eight randomly shifted k-meshes.", "BoltzTraP2 interpolated the bands from 297 k-points that symmetry leaves distinct, and misses further points near the edges by about 2 meV. The crystal's lattice planes lie up to 15.3 Å apart, so each k-point near a band edge was put on a line of 16 across the zone, at right angles to those planes. As a check, the sums were repeated with lines of half as many, and with a Fourier series that is smoother from one line to the next, each time with other random shifts. That changes the given tables of Seebeck coefficients and conductivities by 5% or less, with a coefficient's size taken as at least 86 μV/K and at most 500.", "The highest power factor is sought among the dopings of 10¹⁷ to 10²¹ per cm³ that give the coefficient the carriers' own sign, and leave the Fermi level within 0.5 eV of the gap. At 600 and 900 K it is still rising at one of those limits."]}, "run_times": {"this_property": ["r²SCAN single point (24 atoms, 18 k-points): 16 s on 4 vCPUs (AMD EPYC).", "r²SCAN single point (24 atoms, 60 k-points): 12 s on 16 vCPUs (AMD EPYC).", "r²SCAN single point with band energies (24 atoms, 18 k-points, bands at 36 k-points): 19 s on 16 vCPUs (AMD EPYC).", "r²SCAN single point with band energies (24 atoms, 18 k-points, bands at 4 k-points): 19 s on 4 vCPUs (AMD EPYC).", "r²SCAN+SOC single point with band energies, 4 runs (24 atoms, 18 k-points): from 28 s (bands at 5 k-points) to 2.2 min (bands at 29 k-points) on 16 vCPUs (Intel Xeon), summing to 5.4 min.", "Gaussian-process model of a hybrid's correction to the bands, 3 runs: 1 s each on 4 vCPUs (AMD EPYC), summing to 3 s.", "HSE06+SOC single point with band energies, 5 runs (24 atoms, 8 k-points, bands at 6 k-points, light settings): 2.5 to 3.5 min each on 32 vCPUs (Intel Xeon), summing to 15 min.", "r²SCAN+SOC single point with band energies, 4 runs (24 atoms, 18 k-points): from 1.7 min to 2.4 min (both of those: bands at 56 k-points) on 16 vCPUs (Intel Xeon), summing to 7.9 min.", "BoltzTraP2, band interpolation and Boltzmann transport, 3 runs (24 atoms, 34 bands): from 27 s (160 irreducible k-points) to 39 s (297 irreducible k-points) on 4 vCPUs (Intel Xeon), summing to 1.7 min.", "Together these used 12 vCPU-hours."]}}